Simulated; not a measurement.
{"title": "Diffusion of Be through Mo₃Al, by Mo vacancies", "series": ["Be in intermetallic compounds, on a host atom's site", "Guests in Mo₃Al, on the Mo site"], "method": "Plane-wave PAW DFT in our DFT code, in a neutral periodic cell of the ideal crystal, of fixed size, at 0 K, with no zero-point energy or spin–orbit coupling. The learned potential PET-MAD-S 1.6 proposed starting structures, and gives none of the values. r²SCAN relaxed them with quicker settings: a 2×2×2 k-mesh, a smearing of 0.2 eV, coarser grids, larger cores for a host's late metals, and plane waves that fade out around 390 eV. r²SCAN's energies are single points at those structures, on a 5×5×5 mesh (interpolated from a coarser one) with that cutoff at 450 eV and a search for lower electronic and magnetic states, and are extrapolated from a smearing of 0.1 eV to none. PBEsol, RPBE and optB86b-vdW gave single points on the coarse mesh, with spin only where r²SCAN has moments and with those structures stretched to each one's own lattice, and take r²SCAN's correction for the mesh.", "search": "The potential found 18 forms and tried 89 paths between them. r²SCAN then made 15 relaxations, screened the saddles that could matter by single points, and made 8 climbing-image elastic bands, from bent starts. No saddle's vibrations were calculated. The search allows one vacancy, within 4.7 Å of the guest, and at most one host atom on a wrong site, so it leaves out clusters of vacancies. This is diffusion through the perfect lattice, while in a real film grain boundaries are often much faster.", "definitions": "The migration barrier is the highest saddle of the lowest path found on which the guest can travel without end, over the defect's lowest form. The pair has to travel as a whole, so the vacancy must also get round the guest, or leave it and come back. A binding energy is positive where the two attract. The activation energies are the highest saddle over the lone guest on its site, with and without the cost of making the vacancy, and hold at low temperature while few guests are paired. But where a vacancy costs less than the binding energy, most guests on these sites are paired in equilibrium, so the one with equilibrium vacancies counts from the pair, and equals the migration barrier. Clusters aren't allowed for. A guest that prefers another sort of site has to pay that difference too. A removed host atom goes to a reservoir at either of two limits. Each is where the host meets that pure element (body-centred cubic Mo; face-centred cubic Al) or, if that comes first, where the other element's vacancies cost nothing. Each method has its own limits, which are named as in r²SCAN. These are outer bounds, which ignore antisites, the host's other compounds and any that the guest would form. A relaxation volume is by how much the defect would swell a free crystal, and directions are on the conventional cell's three axes.", "known_errors": "Against measurements, the main method's activation energies with equilibrium vacancies, taken at a pure element's chemical potential or midway between the two and not at these records' narrower limits, were 51% off on average (2.25 eV, and at worst 101% too high, for Mo in MoSi₂) for 10 cases in TiC, ZrC, NbC, NiAl, MoSi₂, TiSi₂, CoSi₂ and TiN, and 9 were too high. That misses our mark for the values. The other functionals erred alike. The cell's size and the search's limits explain a part. The rest, which wasn't tested, is probably that real samples are off stoichiometry, and diffuse by clusters of defects or along boundaries. So diffusion in a real film may be many decades faster. The barrier wasn't checked apart from the other terms. In tests, a final mesh 1.6 times as dense moved 9 barriers by 0.01 eV on average (0.4% of their size, and 0.03 eV at most), and 21 vacancies' formation energies by 0.03 eV on average (1.4% of their size, and 0.13 eV at most). Cells of twice the size moved 14 barriers by 0.09 eV on average (3.0% of their size, and 0.39 eV at most), and 12 vacancies' formation energies by 0.07 eV on average (2.3% of their size, and 0.29 eV at most). VASP in our DFT code's place moved 7 barriers by 0.01 eV on average (0.3% of their size, and 0.02 eV at most), and 4 vacancies' formation energies by 0.01 eV on average (0.3% of their size, and 0.02 eV at most). The search can miss a lower path or form. Of 53 routes that a test searched again, twice as hard and with other potentials, 4 ended with a saddle or a resting form over 0.1 eV lower, and 2 with one that much higher, by up to 23% of the barrier. Binding energies are less sure in proportion. The denser mesh moved 7 of them by 0.03 eV on average (9% of their size, and 0.06 eV at most), and the larger cells moved 10 by 0.04 eV (10%, and 0.14 eV at most).", "doubts": ["Some of these results are doubtful; see the notes after them."], "host": {"name": "Mo₃Al", "structure": "Cr₃Si type (A15)", "space_group": "Pm-3n (223)", "r²SCAN lattice constants, Å": [4.947, 4.947, 4.947], "r²SCAN bulk modulus, GPa": 235, "supercell": "128 sites, at least 13.99 Å from their images", "formation energy, eV per atom": {"r²SCAN": -0.26, "PBEsol": -0.24, "RPBE": -0.23, "optB86b-vdW": -0.23}, "r²SCAN mean Bader charges, e": {"Mo": -0.39, "Al": 1.18}, "r²SCAN chemical potentials, in eV from the pure elements'": {"Mo-rich": {"Mo": 0.0, "Al": -1.03}, "Al-rich": {"Mo": -0.34, "Al": 0.0}}}, "values": {"migration barrier, eV": {"r²SCAN": 2.77, "PBEsol": 2.84, "RPBE": 2.57, "optB86b-vdW": 2.68}, "vacancy's formation energy, eV": {"against pure Mo": {"r²SCAN": 3.36, "PBEsol": 3.35, "RPBE": 3.05, "optB86b-vdW": 3.2}, "Mo-rich": {"r²SCAN": 3.36, "PBEsol": 3.35, "RPBE": 3.05, "optB86b-vdW": 3.2}, "Al-rich": {"r²SCAN": 3.02, "PBEsol": 3.03, "RPBE": 2.74, "optB86b-vdW": 2.9}}, "activation energy with equilibrium vacancies, eV": {"Mo-rich": {"r²SCAN": 5.41, "PBEsol": 5.44, "RPBE": 4.96, "optB86b-vdW": 5.18}, "Al-rich": {"r²SCAN": 5.06, "PBEsol": 5.12, "RPBE": 4.65, "optB86b-vdW": 4.88}}, "binding energy of the lowest pair, eV": {"r²SCAN": 0.72, "PBEsol": 0.74, "RPBE": 0.66, "optB86b-vdW": 0.7}, "activation energy at a fixed concentration of vacancies, eV": {"r²SCAN": 2.05, "PBEsol": 2.1, "RPBE": 1.91, "optB86b-vdW": 1.98}, "r²SCAN binding energy of a pair 4.63 Å apart, partly with the quicker settings, eV": 0.0, "the path's highest hop that moves the guest": {"in which": "the guest moves 3.14 Å", "its top over the lowest pair, eV": {"r²SCAN": 2.14, "PBEsol": 2.16, "RPBE": 2.0, "optB86b-vdW": 2.06}}, "directions": "That barrier is for travel in all three dimensions.", "agreement": "r²SCAN, PBEsol, RPBE and optB86b-vdW put the migration barrier from 2.57 to 2.84 eV, a spread of 10% of r²SCAN's value."}, "rates": {"about": "Each is log₁₀ of a rate in s⁻¹, as ν exp(−E/kT) with that functional's energy. ν is 3.5 THz, the frequency in a sine-shaped well of the limiting hop's r²SCAN height, length and mass. That leaves out the entropy and the number of equivalent hops, which can add two or more decades, and an error of 0.1 eV is 0.75 decades at 400 °C.", "one pair's passages over the highest saddle": {"100 °C": {"r²SCAN": -24.9, "PBEsol": -25.8, "RPBE": -22.2, "optB86b-vdW": -23.6}, "400 °C": {"r²SCAN": -8.2, "PBEsol": -8.7, "RPBE": -6.7, "optB86b-vdW": -7.5}, "800 °C": {"r²SCAN": -0.5, "PBEsol": -0.8, "RPBE": 0.5, "optB86b-vdW": -0.0}}}, "the lowest form, in r²SCAN": {"form": "The guest is on a site of Al, 0.1 Å from its centre. Empty or shared site: Mo (2.8 Å from the guest). An atom of Al (2.6 Å from the guest) stands on a site of Mo.", "guest's nearest atoms' distances, Å": {"Al": [2.62], "Mo": [2.64, 2.64, 2.67, 2.67, 2.73, 2.73, 2.74, 2.74, 2.82, 2.82]}, "guest's Bader charge, e": 0.62, "guest's Bader volume, Å³": 7.0, "guest's moment, μB": 0.0, "relaxation volume, Å³": -7.8, "atoms around the guest (x y z from it, Å)": "Al -0.96 0.00 -2.44; Mo 1.21 0.00 2.35; Mo -1.24 0.00 2.33; Mo -0.01 -2.42 1.13; Mo -0.01 2.42 1.13; Mo 2.44 1.22 -0.08; Mo 2.44 -1.22 -0.08; Mo -2.45 -1.23 -0.12; Mo -2.45 1.23 -0.12; Mo -0.02 2.49 -1.33; Mo -0.03 -2.49 -1.33"}, "the highest saddle, in r²SCAN": {"on a hop in which": "an atom of Mo moves 3.05 Å", "that atom's nearest atoms' distances, Å": {"Be": [2.38], "Mo": [2.42, 2.6, 3.02, 3.06], "Al": [2.56, 2.66]}, "guest's nearest atoms' distances, Å": {"Mo": [2.38, 2.5, 2.51, 2.57, 2.61, 2.65, 2.65, 2.65, 2.76, 2.86]}, "guest's Bader charge, e": 0.88, "guest's Bader volume, Å³": 4.9, "guest's moment, μB": 0.0, "relaxation volume, Å³": -6.9, "atoms around the guest (x y z from it, Å)": "Mo -1.84 -1.21 0.91; Mo 1.02 2.28 0.11; Mo 2.24 -0.16 -1.10; Mo -0.21 1.07 -2.33; Mo 2.22 -0.17 1.36; Mo -1.45 2.22 0.12; Mo 0.80 -2.52 0.24; Mo -0.22 -1.39 -2.25; Mo -0.25 1.06 2.54; Mo -2.64 -0.10 -1.08; Al -0.03 -1.44 2.85"}, "path": {"about": "Energies here are r²SCAN's with the quicker settings, over form A, which is the lowest with the final ones. These hops can be repeated without end, and each round advances the guest by 2.86 Å along [1 -1 -1] on average.", "forms": {"A": {"energy, eV": 0.0, "form": "The guest is on a site of Al, 0.1 Å from its centre. Empty or shared site: Mo (2.8 Å from the guest). An atom of Al (2.6 Å from the guest) stands on a site of Mo."}, "B": {"energy, eV": 0.37, "form": "The guest is on a site of Mo, 0.27 Å from its centre. Empty site: Mo (3.3 Å from the guest)."}, "C": {"energy, eV": 1.37, "form": "The guest is on a site of Mo, 0.34 Å from its centre. Empty or shared site: Al (3.0 Å from the guest). An atom of Al (3.4 Å from the guest) stands on a site of Mo."}, "D": {"energy, eV": 0.44, "form": "The guest is on a site of Al, 0.12 Å from its centre. Empty or shared site: Mo (2.9 Å from the guest). An atom of Al (2.9 Å from the guest) stands on a site of Mo."}, "E": {"energy, eV": 0.48, "form": "The guest is on a site of Al, 0.08 Å from its centre. Empty or shared site: Mo (2.8 Å from the guest). An atom of Al (2.8 Å from the guest) stands on a site of Mo."}}, "hops": [{"from": "B", "to": "C", "in which": "an atom of Al moves 2.73 Å", "top, eV": 1.87}, {"from": "C", "to": "D", "in which": "the guest moves 3.14 Å", "top, eV": 2.14}, {"from": "D", "to": "E", "in which": "an atom of Mo moves 3.05 Å", "top, eV": 2.73}, {"from": "E", "to": "D", "in which": "an atom of Al moves 3.1 Å", "top, eV": 1.69}, {"from": "D", "to": "D", "in which": "an atom of Mo moves 2.21 Å", "top, eV": 1.6}, {"from": "D", "to": "C", "in which": "the guest moves 3.14 Å", "top, eV": 2.14}, {"from": "C", "to": "B", "in which": "an atom of Al moves 2.73 Å", "top, eV": 1.87}, {"from": "B", "to": "B", "in which": "an atom of Mo moves 2.28 Å", "top, eV": 1.61}]}, "notes_on_the_results": {"doubts": ["A host atom's hop limits the path, and atoms can take wrong sites well under its top. Cycles with two host atoms on wrong sites weren't tried, so the barrier is an upper bound.", "The host's atoms are arranged otherwise in the lowest pair than round the lone vacancy. The other methods take r²SCAN's choice for each, which may itself make their binding energies differ."]}, "run_times": ["r²SCAN relaxation of the perfect supercell, in our DFT code (128 atoms): 73 s on 16 vCPUs (AMD EPYC).", "r²SCAN single points at the full cutoff, on the fine mesh with a search for lower electronic states, and on the coarse mesh, in our DFT code, 6 runs (127 to 128 atoms): 38 to 48 s each on one H100.", "single points in PBEsol, RPBE, optB86b-vdW, in our DFT code, 4 runs (127 to 128 atoms): 11 to 27 s each on one H100.", "relaxations of a reference crystal or molecule in each functional, in our DFT code, 8 runs (1 to 8 atoms): 5 to 21 s each on 8 vCPUs (AMD EPYC, Intel Xeon).", "a search for forms and paths with the learned potential PET-MAD-S 1.6, which only proposes structures (127 atoms): 1,977 s on 8 vCPUs (AMD EPYC).", "a stretch of the search for the lowest path, which is many r²SCAN relaxations and elastic bands, in our DFT code (127 atoms): 232 s on one H100.", "a search for single sites' forms with the learned potential PET-MAD-S 1.6, which only proposes structures, 2 runs (127 to 128 atoms): 88 to 300 s each on 4 vCPUs (AMD EPYC, Intel Xeon).", "r²SCAN relaxations of one site, in our DFT code, 2 runs (127 to 128 atoms): 160 to 239 s each on 8 vCPUs (AMD EPYC, AMD EPYC 9755)."]}